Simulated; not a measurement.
{"step": "Rh(acac)3* → Rh(CH3C(O)CHC(CH2)O)(acac)2* + H*", "covered_by": "Si*, 25 in the cell, or 15.9 a nm²", "abbreviations": {"acac": "acetylacetonate, C5H7O2"}, "face": "Rh(111)", "about": "Part of a network of reactions for the thermal atomic layer deposition of Rh on itself. The slab was cut from the crystal at rev-vdW-DF2's lattice (a = 3.811 Å), and is 6.6 Å thick, with its lowest 50% of atoms held. In rev-vdW-DF2's tests of this slab with Cl, CO and an adatom, a finer k-mesh than the energies' moved an energy of adsorption by up to 0.01 eV (0.6%), a wider cell (where the site was the same) by 0.04 eV (2.1%), and more held layers by 0.06 eV (3.0%), where the percentages are of those energies' mean size. The clean slab has no moment in rev-vdW-DF2, but r²SCAN+rVV10 has a magnetic state that is 3 meV an atom lower, which isn't used.", "method": "Plane-wave PAW DFT in our DFT code. rev-vdW-DF2 made the structures and vibrations, from starts that learned potentials proposed, and r²SCAN+rVV10, optB88-vdW and RPBE are single points on those structures. optB88-vdW is close kin to rev-vdW-DF2, so their agreement shows little. RPBE has no dispersion, so it binds large fragments too weakly, to the slab and to each other. A star marks what is adsorbed. Energies are electronic, with no zero-point energy unless they say so. PET-MAD ran with D3 dispersion. The slab is Rh100, with its lowest 50 atoms held, in a cell of 1.57 nm² by 32.5 Å, with a dipole correction. Its k-mesh is 2×2 shifted for structures and 3×3 for energies, which are extrapolated from a Gaussian smearing of 0.2 eV. Each energy had a search for lower electronic states. rev-vdW-DF2's also tested for a magnet, and the other methods have spin only where it found one. In a bond or a structure the slab's atoms are marked (s) and the layer's (l), and z is from the slab's highest atom under the layer alone. Atoms count as bonded within 1.22 times the sum of their covalent radii plus 0.1 Å, and hollows of different stacking aren't told apart. Wavenumbers are with the slab held still, so by the reduced mass the stretch of a bond to one of its atoms is too low, by up to about half where that atom is much the lighter. The layer is held still too, so the stretch of a heavy atom's bond to one of its light atoms can be several times too low. The layer serves as the surface. Its atoms stay near their places in the lowest arrangement found in which all touch the slab, and none of the slab's moves by over about 1.8 Å. Each energy is taken against that layer alone. Whatever the equation names is added to the whole layer. Whether such a layer would form, or last at a process's temperature, isn't tested here. Each reactant and product is at its lowest found, in a cell of its own with the whole layer. But Rh(acac)3* was sought by landing the free molecule, so a lower form may lie behind a barrier. A path may pass through such a form, and the values still count from the given one.", "the_layer_alone_in_rev-vdW-DF2": {"copies_by_their_bonds": {"Si to 3 Rh": 25}, "contacts_of_bonding_length_between_copies": {"Si–Si": 75}}, "search": "The learned potential PET-MAD began 18 scans and 40 guesses with the bonds half made, and refined the lowest. DFT tried 3 of its lowest paths, and a lower one may exist. Moves between sites are taken to be faster than the step.", "known_errors": ["Against 15 barriers of small molecules on Ru, Rh, Ir and NiAl, derived from measurements (three are those of functionals that match molecular beams, one of them RPBE), the mean absolute error was 0.41 eV (46% of the mean size) in rev-vdW-DF2, 0.50 (55%) in r²SCAN+rVV10, 0.35 (39%) in optB88-vdW and 0.16 (18%) in RPBE. On average rev-vdW-DF2 put the 7 from the gas 0.56 eV (77%) too low, the 5 splittings on the surface 0.29 eV (31%) too low and the 3 recombinations 0.28 eV (22%) too high. In rev-vdW-DF2, 29 differences between them of over 0.2 eV (0.87 on average) were 58% off, and 86% had the right sign. So rev-vdW-DF2 missed our pass mark (0.2 eV and 25%, with differences under 50% off and 85% right in sign). RPBE met it. Trends between faces are barely tested. No measured case had a halogen, a precursor or a large ligand, or was on Mo or a silicide.", "In all 26 whole reactions that were checked against tabulated enthalpies (of metal halides, carbonyls and RuO₄), all four methods put the way from the gaseous precursor to the film too far uphill, by a mean 1.6 to 1.9 eV a molecule (47% to 57% of the mean size). Their spread doesn't show this error, and how it's shared among the steps is unknown.", "That check is of clean faces. Among spectators only two values were checked, water's binding among O on Ru and CO's barrier to burning among O on Rh (with 0.44 of a layer, against the measured 0.5), and the mean absolute error was 0.18 eV (20% of the mean size) in rev-vdW-DF2, 0.33 (37%) in r²SCAN+rVV10, 0.18 (21%) in optB88-vdW and 0.27 (30%) in RPBE. These are too few for a pass.", "A lower arrangement may exist. A fragment that is no step's reactant has seldom had such a start.", "Of 161 random states and tops on covered faces, a search twice as long from another seed found one lower by over 0.1 eV for 29 (18%), by 1.12 eV at most, and only a higher one for 25. It found one for 1 of the 2 that had none.", "In 14 random cases with no spin in the narrower cells, VASP's r²SCAN+rVV10 gave the saddles' heights over their two ends within 0.008 eV of this program's on average (1.0% of their mean size), and 0.04 eV at worst."], "outcome": "The top is a saddle that was converged on DFT's forces, with a negative curvature along its mode. DFT relaxations from its two sides gave the structures before and after it. Those could stop at 0.05 eV/Å, so either may be a shelf and no true minimum.", "top_above_the_reactants_eV": {"covered": {"rev-vdW-DF2": 1.63, "r²SCAN+rVV10": 1.62, "optB88-vdW": 1.62, "RPBE": 2.42, "range": "0.80 eV, 44% of their mean size (0.01 eV without RPBE)"}, "clean": {"rev-vdW-DF2": 0.39, "r²SCAN+rVV10": 0.33, "optB88-vdW": 0.5, "RPBE": 0.5}}, "top_above_the_free_molecule_eV": {"covered": {"rev-vdW-DF2": 0.97, "r²SCAN+rVV10": 0.9, "optB88-vdW": 0.77, "RPBE": 2.72, "range": "1.95 eV, 146% of their mean size (0.20 eV without RPBE)", "signs": "agree"}, "clean": {"rev-vdW-DF2": -2.05, "r²SCAN+rVV10": -2.94, "optB88-vdW": -2.02, "RPBE": 2.06}}, "top_above_the_products_eV": {"covered": {"rev-vdW-DF2": 3.12, "r²SCAN+rVV10": 4.22, "optB88-vdW": 3.04, "RPBE": 0.96, "range": "3.26 eV, 115% of their mean size (1.18 eV without RPBE)"}, "clean": {"rev-vdW-DF2": 1.59, "r²SCAN+rVV10": 1.88, "optB88-vdW": 1.55, "RPBE": 0.27}}, "reaction_energy_eV": {"covered": {"rev-vdW-DF2": -1.49, "r²SCAN+rVV10": -2.6, "optB88-vdW": -1.42, "RPBE": 1.46, "range": "4.06 eV, 233% of their mean size (1.18 eV without RPBE)", "signs": "differ, but only by RPBE's"}, "clean": {"rev-vdW-DF2": -1.2, "r²SCAN+rVV10": -1.55, "optB88-vdW": -1.04, "RPBE": 0.23}}, "rise_of_the_top_from_the_clean_face_eV": {"rev-vdW-DF2": 3.02, "r²SCAN+rVV10": 3.84, "optB88-vdW": 2.78, "RPBE": 0.67, "range": "3.17 eV, 123% of their mean size (1.06 eV without RPBE)", "signs": "agree"}, "rates": {"about": "By transition-state theory, at kT/h over the highest in free energy of the top and the two sides, with no tunnelling, diffusion or count of equivalent paths. Where two fragments meet, a constant is per site, and is to be multiplied by both coverages. The adsorbate's atoms vibrate harmonically on a rigid slab, with imaginary modes and those under 50 cm⁻¹ raised to that, which understates the entropy of what is loosely bound. They leave out the layer's own vibrations and the entropy of its arrangements.", "°C": [200, 300, 400], "forward": {"rev-vdW-DF2_zero_point_change_to_the_top_eV": -0.18, "rev-vdW-DF2_prefactor_over_the_top_at_300_°C_per_s": "2.3e+11", "log10_rate_constant_per_s": {"rev-vdW-DF2": [-4.1, -1.4, 0.5], "r²SCAN+rVV10": [-4.0, -1.3, 0.6], "optB88-vdW": [-4.1, -1.3, 0.6], "RPBE": [-12.5, -8.4, -5.4], "range": [8.5, 7.1, 6.0], "range_without_RPBE": [0.1, 0.1, 0.1]}}, "backward": {"rev-vdW-DF2_zero_point_change_to_the_top_eV": 0.01, "rev-vdW-DF2_prefactor_over_the_top_at_300_°C_per_s": "1.7e+16", "log10_rate_constant_per_s": {"rev-vdW-DF2": [-17.2, -11.3, -7.1], "r²SCAN+rVV10": [-29.0, -21.0, -15.4], "optB88-vdW": [-16.4, -10.6, -6.5], "RPBE": [5.7, 7.7, 9.0], "range": [34.7, 28.7, 24.4], "range_without_RPBE": [12.6, 10.4, 8.9]}}, "from_the_gas": {"about": "Of an ideal gas that is trapped at every collision, and then either leaves or takes this step, on 15 sites a nm².", "collisions_per_site_and_s_at_10_Pa": [4000.0, 3700.0, 3400.0], "log10_chance_per_collision": {"rev-vdW-DF2": [-16.7, -15.0, -13.8], "r²SCAN+rVV10": [-15.9, -14.4, -13.2], "optB88-vdW": [-14.5, -13.2, -12.2], "RPBE": [-35.3, -30.4, -26.9], "range": [20.8, 17.2, 14.7], "range_without_RPBE": [2.2, 1.8, 1.6]}}}, "in_rev-vdW-DF2": {"apart": {"Rh(acac)3*": "no bond to the slab", "Rh(CH3C(O)CHC(CH2)O)(acac)2*": "Rh to 1 Si; C to 1 Si (×3); O to 1 Si (×3); O to 2 Si", "H*": "H to 1 Si"}, "along_the_path": {"before": {"eV_against_the_top_on_the_structures_mesh": -1.61, "parting_C39–H40_Å": 1.1, "bonded": "no bond to the slab"}, "top": {"eV_against_the_top_on_the_structures_mesh": 0.0, "parting_C39–H40_Å": 1.63, "bonded": "H to 1 Si"}, "after": {"eV_against_the_top_on_the_structures_mesh": -1.38, "parting_C39–H40_Å": 2.77, "bonded": "C to 1 Si; H to 1 Si"}}, "at_the_top": {"bonds_to_the_slab_Å": {"H40–Si(l)": [1.63]}, "own_bonds_Å": {"C2–C6": 1.5, "Rh1–O7": 2.01, "C6–O7": 1.28, "C6–C8": 1.41, "C8–C10": 1.41, "C10–C11": 1.51, "Rh1–O15": 2.01, "C10–O15": 1.28, "C16–C20": 1.51, "Rh1–O21": 2.01, "C20–O21": 1.28, "C20–C22": 1.41, "C22–C24": 1.4, "C24–C25": 1.51, "Rh1–O29": 2.0, "C24–O29": 1.28, "C30–C34": 1.51, "Rh1–O35": 2.01, "C34–O35": 1.28, "C34–C36": 1.4, "C36–C38": 1.41, "C38–C39": 1.46, "Rh1–O43": 2.01, "C38–O43": 1.29}, "bader_charge_e": -0.44, "bader_charges_e": {"Rh1": 1.44, "C2": 0.01, "C6": 0.75, "O7": -1.05, "C8": -0.06, "C10": 0.74, "C11": 0.02, "O15": -1.04, "C16": 0.02, "C20": 0.75, "O21": -1.05, "C22": -0.06, "C24": 0.75, "C25": 0.02, "O29": -1.05, "C30": 0.02, "C34": 0.75, "O35": -1.04, "C36": -0.06, "C38": 0.74, "C39": -0.18, "O43": -1.04}, "work_function_eV": {"the_layer_alone": 5.15, "with_it": 4.33}, "wavenumbers_cm-1": "955i 22 26 31 44 45 52 56 64 70 82 85 89 93 95 118 135 166 171 181 186 195 200 206 216 229 232 251 260 265 271 280 314 340 341 351 425 431 437 455 458 462 535 543 560 610 625 639 648 652 658 661 682 686 694 747 761 766 793 913 920 926 936 943 946 960 992 1002 1005 1008 1011 1012 1013 1014 1018 1019 1020 1177 1186 1197 1232 1252 1255 1315 1336 1343 1345 1348 1349 1393 1400 1407 1408 1415 1419 1420 1422 1423 1428 1429 1433 1446 1461 1485 1497 1501 1512 1525 1547 2934 2943 2945 2959 2959 2988 2997 3000 3007 3014 3014 3036 3040 3044 3053 3054 3058 3085 3094 3113", "structure_Å": "Rh1 0.00 0.00 6.67; C2 2.67 2.95 5.33; H3 3.10 3.12 6.33; H4 2.57 3.91 4.82; H5 3.37 2.30 4.78; C6 1.35 2.26 5.52; O7 1.42 0.99 5.66; C8 0.17 3.03 5.59; H9 0.26 4.08 5.31; C10 -1.10 2.59 5.99; C11 -2.29 3.51 5.86; H12 -2.80 3.60 6.83; H13 -2.00 4.51 5.50; H14 -3.01 3.08 5.15; O15 -1.39 1.44 6.48; C16 -2.47 -1.79 9.65; H17 -2.26 -2.84 9.43; H18 -3.45 -1.55 9.20; H19 -2.53 -1.65 10.74; C20 -1.41 -0.92 9.02; O21 -1.32 -1.05 7.75; C22 -0.64 -0.07 9.83; H23 -0.86 -0.09 10.90; C24 0.39 0.80 9.42; C25 1.11 1.63 10.45; H26 0.71 1.48 11.46; H27 2.18 1.36 10.44; H28 1.04 2.69 10.18; O29 0.81 0.97 8.23; C30 2.52 -3.45 6.47; H31 2.83 -3.45 7.53; H32 2.32 -4.47 6.13; H33 3.36 -3.04 5.88; C34 1.33 -2.55 6.28; O35 1.39 -1.43 6.92; C36 0.27 -2.97 5.46; H37 0.29 -4.01 5.14; C38 -0.82 -2.18 5.01; C39 -1.92 -2.86 4.34; H40 -1.18 -3.75 3.18; H41 -2.12 -3.88 4.69; H42 -2.84 -2.27 4.31; O43 -0.93 -0.91 5.14; Si(l) -0.59 -4.49 1.85"}}, "notes": ["Rh(acac)3* is bound differently on the clean face (C to 1 Rh (×5); O to 1 Rh (×3)), so the two faces' values are of unlike states.", "Rh(acac)3* is taken as it lands from the gas, with no full bond from its Rh to the slab. A form with one may be much lower, and may be the one in which it lands on another face.", "Rh(CH3C(O)CHC(CH2)O)(acac)2* is bound differently on the clean face (Rh to 1 Rh; C to 1 Rh (×8); O to 1 Rh (×5)), so the two faces' values are of unlike states.", "Some of the clean face's values are from a cell of another width.", "In RPBE the reactant lies above the free molecule at this structure, so barriers and rates from that state mean little there."], "run_times": ["a search for a fragment's layers with the learned potential PET-MAD (133 atoms): 6,800 s on 16 vCPUs (Intel Xeon).", "anneals by molecular dynamics, and relaxations with a learned potential, and not DFT (125 atoms): 88 s on one shared H100.", "relaxations with a learned potential, and not DFT (125 atoms): 2 s on one shared H100.", "rev-vdW-DF2 relaxation of a slab in our DFT code, 4 runs (125 atoms): 75 to 364 s each on 16 vCPUs (AMD EPYC, Intel Xeon).", "rev-vdW-DF2 single point on a slab in our DFT code, with a search for lower electronic states, 2 runs (125 atoms): 87 to 1,546 s each on 16 vCPUs (AMD EPYC, Intel Xeon).", "a search for a fragment's poses with the learned potential PET-MAD (168 atoms): 1,604 s on 16 vCPUs (AMD EPYC).", "a search for a step's saddles with the learned potential PET-MAD (168 atoms): 2,534 s on 16 vCPUs (AMD EPYC).", "a run of our DFT code that needed more memory, 10 runs (125 to 168 atoms): 457 to 3,234 s each on 16 vCPUs (AMD EPYC, Intel Xeon).", "rev-vdW-DF2 search for a saddle and its ends in our DFT code, with the learned potential PET-MAD choosing the steps (168 atoms): 6,703 s on 32 vCPUs (Intel Xeon).", "rev-vdW-DF2 single point on a slab in our DFT code, with a search for lower electronic states, 2 runs (125 to 168 atoms): 1,184 to 1,798 s each on 32 vCPUs (Intel Xeon).", "r²SCAN+rVV10 single point on a slab in our DFT code, with a search for lower electronic states, 2 runs (125 to 168 atoms): 843 to 1,933 s each on 16 vCPUs (Intel Xeon).", "optB88-vdW single point on a slab in our DFT code, with a search for lower electronic states, 2 runs (125 to 168 atoms): 165 to 263 s each on 16 vCPUs (AMD EPYC, Intel Xeon).", "RPBE single point on a slab in our DFT code, with a search for lower electronic states, 2 runs (125 to 168 atoms): 132 to 138 s each on 16 vCPUs (AMD EPYC, Intel Xeon).", "rev-vdW-DF2 force constants of an adsorbate by finite differences in our DFT code, 8 runs (168 atoms): 1,820 to 8,906 s each on 32 vCPUs (AMD EPYC, Intel Xeon)."]}